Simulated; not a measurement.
{"formula": "KCoF3", "space_group": "Pm-3m", "property": "relaxed structure and formation energy", "method": {"name": "r²SCAN+U (U = 2.3 eV on Co)", "program": "dft", "known_error": "On oxides and halides with a U in our tests, it missed measured formation enthalpies by 0.03 eV per atom and volumes by 1% on average. Its competing phases and elements may have used one too. Put on one zero, their energies agreed within 0.13 meV per atom in nine of ten, but about one magnetic run in fifty ended in another state."}, "notes": ["A learned potential took the relaxation's first steps, and DFT finished it. No distortion of lower symmetry was looked for, except any that an order of spins or orbitals brings, so the crystal may be unstable against one.", "The hull is built from a list of measured and predicted phases of these elements, in the same method. Most of those were relaxed by a learned potential and then loosely by DFT, which in a few left the potential's cell as it was.", "The energies of the metals with a U, and of O₂, F₂ and Cl₂, each have a shift that is fitted to measured formation enthalpies.", "In our tests on fluorides of Cr and Co, the method favoured the metal's higher valence by about 0.2 eV per metal atom, which bears on the energy above the hull.", "The formation energy is relative to bcc K, Co's fitted energy and F₂'s fitted energy.", "Our list of phases has no other structure of this formula, so none was compared.", "Its gap is called direct or indirect in the zone of the magnetic cell, which is twice as large as the crystal's primitive cell and folds its bands.", "In our tests on five chlorides and bromides, the gap in r²SCAN with a U was up to 1.5 eV too narrow. We have tested no fluoride, whose gap may be several eV too narrow.", "r²SCAN+U can choose the wrong magnetic order, or give one to a crystal that really has none."], "caution": "Some of these results are doubtful; see the notes after them.", "values": {"formation_energy_eV_per_atom": -2.694, "energy_above_hull_meV_per_atom": 0, "band_gap_eV": 3.88, "gap_is_direct": false, "least_direct_gap_eV": 3.89, "density_g_per_cm3": 3.83, "volume_Å3_per_atom": 13.43, "magnetic_order": "antiferromagnetic", "kind_of_order_is_decided_in_this_method": true, "net_moment_μB_per_formula_unit": 0.0, "dimensions_of_bonding": 3, "is_polar": false, "nearest_neighbours_Å": {"Co–F": 2.03, "K–F": 2.87}, "neighbours": {"K": "12 F at 2.87 Å [KF₁₂ cuboctahedron]", "Co": "6 F at 2.03 Å [CoF₆ octahedron]", "F": "2 Co at 2.03 Å (180° apart) and 4 K at 2.87 Å"}, "shortest_distances_of_other_pairs_Å": {"K–Co": 3.52}, "lowest_mixture_of_other_formulas": [{"formula": "K3Co2F7", "space_group": "I4/mmm", "share_of_atoms": 0.8, "formation_energy_eV_per_atom": -2.742, "structure_is_from": "the Materials Project"}, {"formula": "CoF2", "space_group": "P4_2/mnm", "share_of_atoms": 0.2, "formation_energy_eV_per_atom": -2.363, "structure_is_from": "the Materials Project"}], "energy_above_that_mixture_meV_per_atom": -28}, "measured": ["Measured at an unlisted temperature: a = 4.071 Å (Knox, Acta Crystallographica 14, 583, 1961; COD 2310428). The relaxed volume is 0.5% smaller.", "The measured magnetic order is antiferromagnetic, in a G-type pattern, at low temperature (quoted by Kholid et al., Nature Communications, 2023).", "The measured Néel temperature is 115 K (quoted by Guster et al., arXiv:2411.00974, 2024).", "The measured bulk modulus is 78.7 GPa, at room temperature, from the elastic constants, on a single crystal (assessed by Jones, thesis, 1976).", "The measured isotropic shear modulus is 36.9 GPa, at room temperature, from the elastic constants, on a single crystal (assessed by Jones, thesis, 1976). In a magnet, the spins and their domains can soften a measured modulus.", "The measured Debye temperature is 435 K, from room-temperature elastic constants, on a single crystal (assessed by Jones, thesis, 1976).", "The measured highest infrared-active phonon that isn't an LO mode is 423 cm⁻¹, at room temperature, by infrared reflectivity, on a single crystal (Dubrovin, thesis, 2021).", "The measured static permittivity is 7.04, at room temperature, by dielectric spectroscopy, on a single crystal (Dubrovin, thesis, 2021).", "The measured electronic permittivity is 2.18, at room temperature, by infrared reflectivity, on a single crystal (Dubrovin, thesis, 2021).", "The measured refractive index is 1.468, on a powder (Swanson et al., NBS Monograph 25, Section 6, 1968).", "A real order can be non-collinear, or repeat over a longer distance than any of the few arrangements that are calculated.", "Measured: density 3.82 g/cm³ (perovskite).", "Measured: density 3.821 g/cm³ (cubic perovskite, 298 K, X-ray density).", "Measured: volume 13.49 Å³/atom (diffraction)."], "structure": {"cell": {"a": 4.064}, "sites": [["K", "1a", 0, 0, 0], ["Co", "1b", 0.5, 0.5, 0.5], ["F", "3c", 0, 0.5, 0.5]], "relaxed_in": "r²SCAN+U (U = 2.3 eV on Co)", "before_relaxation": {"source": "a measured one from the Crystallography Open Database", "space_group": "Pm-3m", "cell": {"a": 4.071}, "sites": [["K", "1a", 0, 0, 0], ["Co", "1b", 0.5, 0.5, 0.5], ["F", "3c", 0, 0.5, 0.5]]}}, "notes_on_the_results": {"notes": ["Through its 6 F, Co shares corners with 6 Co (Co–F–Co 180°). That count leaves out K.", "The relaxed crystal is itself among the listed phases, one from the Materials Project, and the Materials Project or the COD lists a sample in its space group.", "Occupations of the d shells' natural orbitals, out of 1 for each spin, with U = 2.3 eV on Co: Co, majority 1.00 × 3, 0.99 × 2 and minority 1.00 × 2, 0.09 × 2, 0.03.", "The electrons with a U may settle in several states, and this is the lowest that a search found in this cell. The orbitals with a U have less symmetry than the starting structure, and the atoms were free to follow."]}, "run_times": {"relaxation_and_ground_state": ["r²SCAN+U single point, 3 runs (5 atoms, 128 k-points, spin-polarised): 8 to 13 s each on 4 vCPUs (Intel Xeon), summing to 30 s.", "r²SCAN+U search for the lowest filling of the orbitals, 4 runs (spin-polarised, light settings): from 3 s to 91 s (both of those: 10 atoms, 16 k-points) on 4 vCPUs, summing to 2.7 min.", "r²SCAN+U single point, 13 runs: from 4 s (5 atoms, 128 k-points, light settings) to 20 s (10 atoms, 4×4×4 k-mesh, spin-polarised) on 4 vCPUs, summing to 2.2 min.", "r²SCAN+U relaxation, 2 runs (5 atoms, 128 k-points, spin-polarised, 4 steps): 8 to 15 s each on 4 vCPUs (Intel Xeon).", "r²SCAN+U relaxation, 6 runs (spin-polarised): from 5 s (5 atoms, 9×9×9 k-mesh, 2 steps) to 24 s (10 atoms, 300 k-points, 2 steps) on 16 vCPUs, summing to 83 s.", "r²SCAN+U single point with band energies (10 atoms, 7×7×7 k-mesh, bands at 61 k-points, spin-polarised): 8 s on 16 vCPUs (AMD EPYC).", "r²SCAN+U single point with band energies (10 atoms, 7×7×7 k-mesh, bands at 19 k-points, spin-polarised): 13 s on 4 vCPUs (AMD EPYC).", "Together these used 48 vCPU-minutes."]}}